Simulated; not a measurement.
{"formula": "CoO2H", "space_group": "R-3m", "property": "infrared spectrum", "method": {"name": "r²SCAN+U (U = 2.3 eV on Co), from the harmonic vibrations at Γ and the Born charges", "program": "dft", "known_error": "In our tests of r²SCAN on 200 measured infrared and Raman lines of 41 crystals, half of the frequencies were within 1.6% and nine in ten within 7%, soft ones worst, but no intensity was compared with a measurement."}, "notes": ["By symmetry, the optical modes are A1g + Eg, seen in Raman spectra alone; and 2A2u + 2Eu, seen in infrared spectra alone.", "Only a few kinds of bond are examined in naming a mode's motion, so it may also stretch others.", "The lines are at their harmonic, transverse frequencies, and a negative one is imaginary. Stability away from Γ wasn't calculated. Intensities are areas, averaged over directions and for a mole of the formula as it's written. A relative one has the largest as 100, and is null where symmetry forbids the line. Brackets give the direction of the field that is absorbed. Only the main shares of the kinetic energy are given.", "The remaining notes are on the crystal's structure and ground state.", "A real form can lie above another if it is made at high pressure or temperature. DFT can also misrank two forms, as r²SCAN puts rutile above anatase, and hcp Co above bcc.", "In a compound of low-spin Fe, Co or Ni without moments, the gap in r²SCAN+U can be too wide as well as too narrow."], "caution": "Some of these results are doubtful; see the notes after them.", "values": {"infrared_active_lines": 4, "strongest_line_cm-1": null, "as_calculated_for_the_unstable_structure": {"strongest_line_cm-1": null, "its_intensity_km_per_mol": null, "total_intensity_km_per_mol": 12255, "highest_polar_longitudinal_frequency_cm-1": 1856, "lines": [{"frequency_cm-1": -782, "symmetry": "A2u (∥ c)", "relative_intensity": 100, "raman_active": false, "kinetic_energy": "H 93%", "motion": "stretches O–H antisymmetrically"}, {"frequency_cm-1": 524, "symmetry": "Eg", "relative_intensity": null, "raman_active": true, "kinetic_energy": "O 100%", "motion": "turns HO₂ groups"}, {"frequency_cm-1": 585, "symmetry": "Eu (⊥ c)", "relative_intensity": 6, "raman_active": false, "kinetic_energy": "O 60%, Co 36%", "motion": "shifts HO₂ groups"}, {"frequency_cm-1": 664, "symmetry": "A2u (∥ c)", "relative_intensity": 0, "raman_active": false, "kinetic_energy": "O 59%, Co 36%", "motion": "shifts HO₂ groups"}, {"frequency_cm-1": 846, "symmetry": "A1g", "relative_intensity": null, "raman_active": true, "kinetic_energy": "O 100%", "motion": "stretches O–H symmetrically"}, {"frequency_cm-1": 1354, "symmetry": "Eu (⊥ c)", "relative_intensity": 0, "raman_active": false, "kinetic_energy": "H 95%", "motion": "bends HO₂ groups"}]}}, "structure": {"cell": {"a": 2.849, "c": 12.951}, "sites": [["Co", "3a", 0, 0, 0], ["O", "6c", 0, 0, 0.4074], ["H", "3b", 0, 0, 0.5]], "relaxed_in": "r²SCAN+U (U = 2.3 eV on Co)", "starting_structure": "a calculated one from the Materials Project"}, "ground_state": {"method": "r²SCAN+U", "program": "dft", "energy_above_hull_meV_per_atom": 8, "magnetic_order": "none"}, "notes_on_the_results": {"notes": ["The mode at 782i cm⁻¹ would give the strongest line if its frequency were real. No line or strength counts as a value, since the structure is unstable.", "The Born charges, as means over directions and each element's atoms, are 2.21 for Co, −1.66 for O and 1.12 for H. A line's dipole needn't follow from the mean Born charges, since their principal values run from 0.89 to 2.87 for Co, from −2.12 to −1.43 for O and from 0.00 to 3.36 for H.", "An imaginary frequency means that in r²SCAN+U the crystal would distort along that vibration. Moving the atoms along the vibration at 782i cm⁻¹ would lower the space group to R3m.", "A proton lies in a short hydrogen bond, which harmonic vibrations describe poorly.", "The remaining notes are on the crystal's structure and ground state.", "The crystal lies 8 meV per atom above another structure of this formula, one from our own calculations in space group P2_1/m."]}, "run_times": {"this_property": ["r²SCAN+U DFPT Γ-point phonons, permittivity and Born charges with their ground state (4 atoms, 500 k-points, further k-points of its own for the field's response): 19 s on 4 vCPUs (AMD EPYC)."]}}